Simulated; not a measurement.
{"formula": "Ni4RuAl5", "space_group": "P4/mmm", "property": "relaxed structure and formation energy", "method": {"name": "r²SCAN", "program": "dft", "known_error": "On alloys and other crystals with few anions or none in our tests, it missed measured formation enthalpies by 0.05 eV per atom and volumes by 1.5% on average. Its competing phases and elements may have used any of our builds. Put on one zero, their energies agreed within 0.13 meV per atom in nine of ten, but about one magnetic run in fifty ended in another state."}, "notes": ["A learned potential took the relaxation's first steps, and DFT finished it. No distortion of lower symmetry was looked for, except any that an order of spins or orbitals brings, so the crystal may be unstable against one.", "The hull is built from a list of measured and predicted phases of these elements, in the same method. Most of those were relaxed by a learned potential and then loosely by DFT, which in a few left the potential's cell as it was.", "In our tests the cohesive energies of 22 transition metals missed by 0.4 eV per atom on average, and a compound carries its elements' errors in proportion.", "The states at the Fermi level are averaged over about 0.1 eV.", "A label such as Ni1 counts that element's sites, in the structure's order.", "The formation energy is relative to ferromagnetic fcc Ni, hcp Ru and fcc Al.", "Our list of phases has no other structure of this formula, so none was compared."], "values": {"formation_energy_eV_per_atom": -0.69, "energy_above_hull_meV_per_atom": 27, "cohesive_energy_eV_per_atom": 4.98, "band_gap_eV": 0.0, "states_at_fermi_level_per_eV_per_atom": 0.45, "unenhanced_sommerfeld_coefficient_mJ_per_K2_per_mol_of_atoms": 1.06, "density_g_per_cm3": 6.46, "volume_Å3_per_atom": 12.1, "magnetic_order": "none", "dimensions_of_bonding": 3, "is_polar": false, "nearest_neighbours_Å": {"Ni–Al": 2.49, "Ru–Al": 2.53}, "neighbours": {"Ni1": "8 Al (4 at 2.49 and 4 at 2.52 Å), 5 Ni (1 at 2.77 and 4 at 2.92 Å) and 1 Ru at 2.90 Å", "Ni2": "8 Al (4 at 2.49 and 4 at 2.50 Å) and 6 Ni (1 at 2.77, 1 at 2.83 and 4 at 2.92 Å)", "Ru": "8 Al at 2.53 Å, 2 Ni at 2.90 Å and 4 Ru at 2.92 Å", "Al1": "8 Ni at 2.50 Å and 6 Al (2 at 2.80 and 4 at 2.92 Å)", "Al2": "4 Ni at 2.52 Å, 4 Ru at 2.53 Å and 6 Al (1 at 2.83, 1 at 2.91 and 4 at 2.92 Å)", "Al3": "8 Ni at 2.49 Å and 6 Al (1 at 2.80, 1 at 2.83 and 4 at 2.92 Å)"}, "lowest_mixture_of_other_formulas": [{"formula": "NiAl", "space_group": "Pm-3m", "share_of_atoms": 0.6, "formation_energy_eV_per_atom": -0.676, "structure_is_from": "the Materials Project"}, {"formula": "NiRuAl2", "space_group": "P4/mmm", "share_of_atoms": 0.4, "formation_energy_eV_per_atom": -0.778, "structure_is_from": "OQMD"}], "energy_above_that_mixture_meV_per_atom": 27}, "structure": {"cell": {"a": 2.921, "c": 14.179}, "sites": [["Ni", "2g", 0, 0, 0.2047], ["Ni", "2g", 0, 0, 0.4003], ["Ru", "1a", 0, 0, 0], ["Al", "1d", 0.5, 0.5, 0.5], ["Al", "2h", 0.5, 0.5, 0.1028], ["Al", "2h", 0.5, 0.5, 0.3027]], "relaxed_in": "r²SCAN", "before_relaxation": {"source": "a calculated one from the Alexandria database", "space_group": "P4/mmm", "cell": {"a": 2.962, "c": 14.184}, "sites": [["Ni", "2g", 0, 0, 0.2055], ["Ni", "2g", 0, 0, 0.401], ["Ru", "1a", 0, 0, 0], ["Al", "1d", 0.5, 0.5, 0.5], ["Al", "2h", 0.5, 0.5, 0.1026], ["Al", "2h", 0.5, 0.5, 0.3031]]}}, "notes_on_the_results": {"notes": ["No lower state came from starting with parallel or opposed spins. The first, coarse run had moments, which died in the relaxation."]}, "run_times": {"relaxation_and_ground_state": ["The learned potential PET-OMat, first guess at the structure, which DFT may not use (10 atoms): 8 s on 4 vCPUs (Intel Xeon).", "r²SCAN single point, 11 runs: from 7 s (10 atoms, 288 k-points, light settings) to 22 s (20 atoms, 144 k-points, spin-polarised, light settings) on 4 vCPUs (AMD EPYC), summing to 2.6 min.", "r²SCAN relaxation, 2 runs (10 atoms, 324 k-points, spin-polarised, 6 steps): 11 to 16 s each on 16 vCPUs (AMD EPYC).", "r²SCAN single point with band energies (10 atoms, 392 k-points, bands at 198 k-points): 8 s on 16 vCPUs (AMD EPYC).", "Together these used 20 vCPU-minutes."]}}